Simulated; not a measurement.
{"formula": "SnTe2", "space_group": "Pbca", "property": "electric field gradients and quadrupole couplings", "method": {"name": "r²SCAN+rVV10", "program": "dft", "known_error": "In our tests on 74 crystals, 83 quadrupole couplings of various elements lay typically 10% from the measured ones, and within 25% four times in five, though small ones can be far off."}, "notes": ["The gradients are for atoms at rest. Vzz is the tensor's principal value of largest size.", "Spin–orbit coupling is left out, which can move the gradients at and beside Sn and Te. In our tests it moved some heavy elements' by next to nothing, and Bi's in Bi₂Se₃ by over half.", "The remaining notes are on the crystal's structure and ground state.", "The crystal's structure is within 0.1 Å of space group Pa-3."], "caution": "Some of these results are doubtful; see the notes after them.", "values": {"sites": {"Sn": {"Vzz_1e21_V_per_m2": 0.34, "asymmetry": 0.4, "Vzz_axis": "at 50° to its shortest bond (to Te)"}, "Te": {"Vzz_1e21_V_per_m2": 59.9, "asymmetry": 0.02}}}, "structure": {"cell": {"a": 7.51, "b": 7.566, "c": 7.558}, "sites": [["Sn", "4a", 0, 0, 0], ["Te", "8c", 0.1047, 0.1069, 0.3932]], "relaxed_in": "r²SCAN+rVV10", "starting_structure": "a calculated one from the Open Quantum Materials Database"}, "ground_state": {"method": "r²SCAN+rVV10", "program": "dft", "energy_above_hull_meV_per_atom": 91, "magnetic_order": "none"}, "notes_on_the_results": {"notes": ["At Sn, a coarser mesh of k-points changes the gradient by 15%.", "By Löwdin's projections, Sn's p orbital along the axis of Vzz holds 0.66 electrons, and the two across it 0.66 each on average. These counts move charge from anions to cations, so they compare only between sites with like neighbours, and to about 0.03 electron. In our tests an imbalance of under 0.2 electron followed the gradient poorly.", "At Te, a coarser mesh of k-points may change the gradient by up to a quarter, or by 0.04 × 10²¹ V/m² where it is small.", "The remaining notes are on the crystal's structure and ground state.", "Another structure of this formula, one built by analogy with a form of SnS₂, in space group P6_3mc, lies 48 meV per atom below the crystal.", "Spin–orbit coupling takes the ground state's density of states at the Fermi level from 0.17 to 0.23 per eV per atom."]}, "run_times": {"this_property": ["r²SCAN+rVV10 single point with electric field gradients, 2 runs (12 atoms): 12 s (200 k-points) and 27 s (432 k-points) on 16 vCPUs (AMD EPYC).", "r²SCAN+rVV10 single point (12 atoms, 200 k-points): 21 s on 16 vCPUs (AMD EPYC).", "Together these used 16 vCPU-minutes."]}}